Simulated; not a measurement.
{"formula": "Sc3MgZn2", "space_group": "P4/mmm", "property": "magnetic ground state among collinear orders", "method": {"name": "r²SCAN", "program": "dft", "known_error": "On metals with no moment on V to Ni or in an f shell in our tests, it told rightly whether a magnet has a net moment or is an antiferromagnet in 4 of 7, gave moments to 7 of 18 that have no magnetic order, and made weak magnets' moments several times too large. Its competing phases and elements may have used any of our builds. Put on one zero, their energies agreed within 0.13 meV per atom in nine of ten, but about one magnetic run in fifty ended in another state."}, "caution": "Some of these results are doubtful; see the notes after them.", "values": {"magnetic_order": "none", "kind_of_order_is_decided_in_this_method": true, "net_moment_μB_per_formula_unit": 0.0, "list_of_orders": [{"order": "parallel spins", "energy_meV_per_magnetic_atom": -1.7}, {"order": "no moments", "energy_meV_per_magnetic_atom": 0}]}, "structure": {"cell": {"a": 3.364, "c": 10.645}, "sites": [["Sc", "1a", 0, 0, 0], ["Sc", "2g", 0, 0, 0.3062], ["Mg", "1d", 0.5, 0.5, 0.5], ["Zn", "2h", 0.5, 0.5, 0.1564]], "relaxed_in": "r²SCAN", "starting_structure": "a calculated one from the Alexandria database"}, "ground_state": {"method": "r²SCAN", "program": "dft", "energy_above_hull_meV_per_atom": 6}, "notes_on_the_results": {"notes": ["By their coarse meshes of k-points, the list's energies can be several meV off.", "No moments are counted, by the atomic spheres and the net moment, but the run that gives the ground state's energy is spin-polarised, which the real crystal may not be. Its spin density's absolute value adds up to 0.06 μB per atom. Other results here may be for a state without spin.", "This is the lowest state found from seven collinear starts. The list's distances and energies, per magnetic atom, are from rougher runs with fewer k-points, on the structure relaxed from parallel spins. With the two compared states relaxed and with the full k-points, the lowest of them loses its moments. The atoms that count as magnetic here are 2/3 of the Sc."]}}